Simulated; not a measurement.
{"formula": "Zr5Ga2Sn", "space_group": "I4/mcm", "property": "Mössbauer parameters", "of": {"nucleus": "119Sn"}, "method": {"name": "r²SCAN", "program": "dft", "known_error": "In our tests its isomer shifts missed 27 measured ones by 0.12 mm/s on average, and its splittings were typically a quarter off, and too large for tin(II)."}, "notes": ["The parameters are for atoms at rest. Velocities are for the γ ray of 23.87 keV. The splitting has the sign of eQVzz, for the excited level's tabulated quadrupole moment Q of −132 mb (Stone, IAEA, INDC(NDS)-0833, 2021).", "The hyperfine field rests on the calculated magnetic order, leaves out its orbital and dipolar parts, and isn't given as a value. At Sb in Pd₂MnSb it was 15% too large (Phys. Rev. C 13, OSTI 7362589).", "The isomer shift is against CaSnO₃ or SnO₂, from the density at the nucleus by a straight line that is fitted to the measured shifts of 27 sites. How well it ranks similar crystals hasn't been tested.", "Spin–orbit coupling is left out, which can move the gradients at and beside Sn. In our tests it moved some heavy elements' by next to nothing, and Bi's in Bi₂Se₃ by over half.", "The gradients are those of the magnetic state, whose order, uneven filling of the orbitals or slight distortion can give a site a gradient or an asymmetry that the structure's symmetry forbids.", "The remaining notes are on the crystal's structure and ground state.", "r²SCAN can give a metal moments that are too large, or that the real one lacks, and can choose the wrong order."], "values": {"sites": {"Sn": {"isomer_shift_mm_per_s": 1.6, "quadrupole_splitting_mm_per_s": -0.26, "Vzz_1e21_V_per_m2": 3.12, "asymmetry": 0, "Vzz_axis": "along c (towards a neighbouring Zr)", "contact_hyperfine_field_T": null}}}, "structure": {"cell": {"a": 7.28, "c": 12.849}, "sites": [["Zr", "4c", 0, 0, 0], ["Zr", "16l", 0.166, 0.666, 0.1458], ["Ga", "8h", 0.3696, 0.8696, 0], ["Sn", "4a", 0, 0, 0.25]], "relaxed_in": "r²SCAN", "starting_structure": "a calculated one from the Alexandria database"}, "ground_state": {"method": "r²SCAN", "program": "dft", "energy_above_hull_meV_per_atom": 19, "magnetic_order": "ferromagnetic"}, "notes_on_the_results": {"notes": ["At Sn the calculation gives a contact hyperfine field of −31.2 T, counted as positive along the crystal's net spin moment.", "By Löwdin's projections, Sn's valence shell holds 1.31 s and 3.28 p electrons, of which the p orbital along the axis of Vzz holds 1.08 electrons, and the two across it 1.10 each on average. These counts move charge from anions to cations, so they compare only between sites with like neighbours, and to about 0.03 electron. In our tests an imbalance of under 0.2 electron followed the gradient poorly. In a few test crystals an s electron was worth about +3.6 mm/s of shift, and a p electron −0.4."]}, "run_times": {"this_property": ["r²SCAN single point with electric field gradients, 2 runs (16 atoms, spin-polarised): 29 s (245 k-points) and 59 s (600 k-points) on 16 vCPUs (AMD EPYC).", "r²SCAN single point (16 atoms, 245 k-points, spin-polarised): 36 s on 16 vCPUs (AMD EPYC).", "Together these used 33 vCPU-minutes."]}}